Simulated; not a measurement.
{"material": "amorphous Hf₀.₉Si₀.₁O₂ on InP", "family": "amorphous insulators on silicon, germanium and other cubic channels", "design": {"channel": "InP", "host": "Hf", "guest": "Si", "share": 0.1, "nitrogen": 0}, "what": "one cell of amorphous Hf₀.₉Si₀.₁O₂", "formula": "Hf30O66Si3", "method": "Quenched from the melt with the learned potential PET-MAD, which also gave the vibrations, and relaxed with its cell in r²SCAN (our DFT code). The gap with vibrations is from one snapshot, so its difference from the gap at rest is noisy. A gap is at Γ. It passes over one filled level for every 20 anions, and up to as many empty ones that are spread over fewer than ten atoms. The optical permittivity is from r²SCAN in VASP.", "check_against_measurements": {"summary": "This method failed its check, against internal photoemission from one group on 12 channels and photoemission from seven groups on silicon. Between channels, a change in the insulator's conduction edge over the channel's valence edge was 0.68 eV off (root mean square), where 0.5 was allowed and predicting no change gives 0.70. A change of insulator was 0.69 eV off for electrons, against 0.64, and 0.87 for holes, against 0.92. Without silica, both were about twice as far off as predicting no change. Against internal photoemission, the conduction edges of insulators other than silica lay 0.5 eV too low on silicon, on average, and 0.5 eV too high on germanium. Barriers for holes were 0.7 eV too high on average, and Al₂O₃'s and HfO₂'s on silicon 0.9 to 2.3 eV too high. Nine of the alloy channels weren't compared, SiGe among them. The channel's gap, which the barrier for electrons subtracts, is unchecked, as are the density, the permittivity and the bonds.", "properties": {}}, "caveats": ["By our own rule, a cell is partly crystallised if its cations' strongest Bragg peak is over half a perfect crystal's. Glassy ones have 0.15 to 0.4 of it, and some lie between.", "The hybrid's gaps of these glasses can miss those of real films by about 2 eV either way. Silica's is 9.9 eV against a measured 8.9 (Afanas'ev and Stesmans, 2000)."], "quench_ps": 13.8, "partly_crystallised": false, "density_g_cm3": 8.348, "optical_permittivity_zz": 3.948, "gap_ev": {"r2scan": 4.609, "hse06": 5.704, "dielectric_dependent_pbe0": 6.496, "dielectric_dependent_pbe0_with_vibrations": 6.187}, "cations": {"Hf": {"anions_around": 6.267, "median_bond_angstrom": 2.102}, "Si": {"anions_around": 4.0, "median_bond_angstrom": 1.627}}, "largest_force_left_ev_angstrom": 0.03, "structure_from_learned_potential": {"lattice_angstrom": [[10.911, 0.0, 0.0], [0.0, 10.911, 0.0], [0.0, 0.0, 10.911]], "sites_fractional": [["O", 0.0044, 0.3709, 0.5989], ["Hf", 0.0369, 0.9282, 0.9665], ["O", 0.7978, 0.6134, 0.0636], ["O", 0.0497, 0.4332, 0.3706], ["Hf", 0.7557, 0.6799, 0.531], ["Si", 0.9271, 0.6488, 0.1295], ["O", 0.0655, 0.0856, 0.8486], ["Hf", 0.2224, 0.6878, 0.8307], ["O", 0.892, 0.8128, 0.4932], ["O", 0.9061, 0.7052, 0.2634], ["Hf", 0.0664, 0.2602, 0.4651], ["O", 0.1131, 0.7185, 0.5116], ["O", 0.2091, 0.548, 0.9572], ["O", 0.1362, 0.0395, 0.0817], ["O", 0.9831, 0.3692, 0.8333], ["Hf", 0.757, 0.1716, 0.5655], ["Hf", 0.1961, 0.0759, 0.7157], ["Hf", 0.0172, 0.8154, 0.3561], ["O", 0.8404, 0.2047, 0.7296], ["Hf", 0.2882, 0.1614, 0.0134], ["O", 0.1174, 0.2795, 0.0214], ["O", 0.3335, 0.067, 0.8636], ["O", 0.3353, 0.3419, 0.9464], ["Hf", 0.0853, 0.3757, 0.1931], ["O", 0.1563, 0.1344, 0.5527], ["O", 0.1805, 0.9344, 0.3901], ["O", 0.4607, 0.2278, 0.7229], ["O", 0.681, 0.3741, 0.821], ["O", 0.6226, 0.8065, 0.4508], ["O", 0.7203, 0.3554, 0.5745], ["O", 0.9966, 0.2141, 0.2594], ["O", 0.4847, 0.2677, 0.309], ["Hf", 0.7333, 0.4629, 0.9743], ["O", 0.9668, 0.7578, 0.03], ["O", 0.6357, 0.6576, 0.8914], ["O", 0.7179, 0.8603, 0.9724], ["O", 0.0557, 0.6647, 0.7601], ["O", 0.4888, 0.4963, 0.3057], ["O", 0.9146, 0.1538, 0.4808], ["Si", 0.2731, 0.6735, 0.3019], ["Hf", 0.5431, 0.79, 0.0052], ["Hf", 0.9243, 0.2056, 0.8981], ["Hf", 0.4888, 0.0252, 0.7508], ["O", 0.5946, 0.7231, 0.1653], ["O", 0.6105, 0.0305, 0.5945], ["O", 0.1488, 0.7312, 0.2545], ["Hf", 0.5032, 0.1109, 0.2171], ["O", 0.0057, 0.522, 0.1275], ["Hf", 0.3531, 0.3685, 0.6601], ["Hf", 0.1033, 0.524, 0.5343], ["O", 0.3351, 0.7243, 0.6809], ["O", 0.2058, 0.24, 0.3212], ["O", 0.2099, 0.4994, 0.7068], ["O", 0.4625, 0.3861, 0.5124], ["O", 0.6062, 0.618, 0.6164], ["O", 0.8767, 0.0539, 0.0], ["O", 0.6869, 0.5689, 0.3904], ["Hf", 0.9797, 0.793, 0.6608], ["Hf", 0.5241, 0.2988, 0.8836], ["O", 0.7931, 0.7525, 0.701], ["O", 0.4788, 0.195, 0.0422], ["O", 0.2204, 0.2624, 0.7521], ["Hf", 0.6156, 0.3927, 0.4108], ["O", 0.529, 0.9596, 0.0752], ["O", 0.723, 0.2456, 0.3768], ["O", 0.9325, 0.8746, 0.8229], ["O", 0.2675, 0.4206, 0.18], ["Hf", 0.8503, 0.4207, 0.6992], ["Si", 0.6165, 0.9565, 0.4572], ["O", 0.5112, 0.0006, 0.3658], ["O", 0.3656, 0.6499, 0.187], ["O", 0.5489, 0.4451, 0.0198], ["O", 0.3239, 0.087, 0.1851], ["O", 0.5153, 0.8565, 0.8118], ["Hf", 0.506, 0.6554, 0.7554], ["O", 0.7498, 0.0118, 0.424], ["Hf", 0.8396, 0.1167, 0.2977], ["O", 0.8377, 0.5462, 0.8375], ["Hf", 0.5375, 0.6738, 0.3212], ["O", 0.8186, 0.307, 0.0174], ["O", 0.9028, 0.5704, 0.5769], ["O", 0.3674, 0.7563, 0.3927], ["O", 0.3517, 0.9841, 0.6286], ["O", 0.2532, 0.5554, 0.3922], ["Hf", 0.3737, 0.5142, 0.0496], ["Hf", 0.3377, 0.3816, 0.3569], ["Hf", 0.8195, 0.7274, 0.8857], ["Hf", 0.6906, 0.036, 0.0076], ["O", 0.1846, 0.8439, 0.906], ["Hf", 0.2664, 0.8451, 0.5395], ["O", 0.4496, 0.4768, 0.7759], ["O", 0.1262, 0.9083, 0.6524], ["O", 0.6178, 0.1175, 0.8609], ["O", 0.4025, 0.673, 0.9387], ["O", 0.9723, 0.9768, 0.2736], ["Hf", 0.1586, 0.3944, 0.8646], ["O", 0.6964, 0.1017, 0.1804], ["Hf", 0.1499, 0.0669, 0.2624], ["O", 0.2289, 0.3695, 0.515]]}, "structure_after_r2scan": {"lattice_angstrom": [[10.934, 0.191, 0.037], [0.191, 10.868, 0.011], [0.037, 0.011, 10.876]], "sites_fractional": [["O", 0.0063, 0.3679, 0.6023], ["Hf", 0.034, 0.9304, 0.9703], ["O", 0.8057, 0.6118, 0.0615], ["O", 0.0488, 0.4332, 0.3739], ["Hf", 0.7595, 0.683, 0.5297], ["Si", 0.93, 0.6514, 0.1305], ["O", 0.0583, 0.0907, 0.8525], ["Hf", 0.2189, 0.6857, 0.8281], ["O", 0.8907, 0.8185, 0.4947], ["O", 0.9062, 0.7097, 0.2646], ["Hf", 0.0668, 0.2571, 0.468], ["O", 0.1112, 0.7206, 0.5169], ["O", 0.2062, 0.5485, 0.9562], ["O", 0.1417, 0.0377, 0.078], ["O", 0.9781, 0.3575, 0.8357], ["Hf", 0.7587, 0.1689, 0.5559], ["Hf", 0.1947, 0.0747, 0.7238], ["Hf", 0.0153, 0.8203, 0.3561], ["O", 0.839, 0.196, 0.7182], ["Hf", 0.292, 0.1629, 0.0128], ["O", 0.1309, 0.2833, 0.0288], ["O", 0.3364, 0.0641, 0.8632], ["O", 0.3382, 0.3435, 0.9422], ["Hf", 0.0911, 0.3756, 0.1963], ["O", 0.159, 0.1347, 0.56], ["O", 0.1754, 0.9374, 0.3912], ["O", 0.4615, 0.225, 0.7251], ["O", 0.6888, 0.3659, 0.824], ["O", 0.6254, 0.8089, 0.4478], ["O", 0.7199, 0.3544, 0.5737], ["O", 0.0004, 0.2143, 0.2546], ["O", 0.4886, 0.2688, 0.3107], ["Hf", 0.7297, 0.4678, 0.9743], ["O", 0.9681, 0.76, 0.0312], ["O", 0.637, 0.6517, 0.892], ["O", 0.7155, 0.8524, 0.9727], ["O", 0.0447, 0.6717, 0.7704], ["O", 0.4868, 0.5002, 0.3151], ["O", 0.9179, 0.149, 0.4717], ["Si", 0.2736, 0.6732, 0.3017], ["Hf", 0.54, 0.7855, 0.0042], ["Hf", 0.9038, 0.2009, 0.8915], ["Hf", 0.4904, 0.0232, 0.7476], ["O", 0.5944, 0.7144, 0.1625], ["O", 0.6131, 0.0298, 0.5913], ["O", 0.1489, 0.7354, 0.2555], ["Hf", 0.5024, 0.1123, 0.2185], ["O", 0.0152, 0.5264, 0.1302], ["Hf", 0.3517, 0.3682, 0.6641], ["Hf", 0.1004, 0.5241, 0.5327], ["O", 0.3347, 0.7222, 0.6798], ["O", 0.2061, 0.2411, 0.3239], ["O", 0.2042, 0.5019, 0.7106], ["O", 0.4624, 0.3832, 0.5168], ["O", 0.615, 0.6177, 0.6189], ["O", 0.8709, 0.0539, 0.0066], ["O", 0.6885, 0.5702, 0.3909], ["Hf", 0.9783, 0.8028, 0.663], ["Hf", 0.5281, 0.297, 0.8832], ["O", 0.7947, 0.7562, 0.7006], ["O", 0.4819, 0.1928, 0.0403], ["O", 0.2194, 0.2617, 0.7572], ["Hf", 0.6164, 0.397, 0.4141], ["O", 0.5261, 0.955, 0.0781], ["O", 0.7302, 0.2544, 0.3688], ["O", 0.9269, 0.8836, 0.8256], ["O", 0.2726, 0.4204, 0.1829], ["Hf", 0.849, 0.4185, 0.6961], ["Si", 0.6186, 0.9593, 0.4532], ["O", 0.5076, 0.0022, 0.367], ["O", 0.3645, 0.6491, 0.1848], ["O", 0.5472, 0.4439, 0.0184], ["O", 0.3243, 0.0915, 0.185], ["O", 0.5159, 0.8533, 0.8104], ["Hf", 0.5072, 0.6538, 0.7551], ["O", 0.7478, 0.0173, 0.4137], ["Hf", 0.8415, 0.1213, 0.2855], ["O", 0.8363, 0.5432, 0.8326], ["Hf", 0.5387, 0.6746, 0.3215], ["O", 0.8186, 0.312, 0.0242], ["O", 0.9043, 0.5684, 0.5745], ["O", 0.3653, 0.7545, 0.3929], ["O", 0.3527, 0.9807, 0.6298], ["O", 0.2502, 0.556, 0.3928], ["Hf", 0.3699, 0.5132, 0.0467], ["Hf", 0.339, 0.3803, 0.3613], ["Hf", 0.8258, 0.7256, 0.8832], ["Hf", 0.6854, 0.0273, 0.0095], ["O", 0.181, 0.8467, 0.8995], ["Hf", 0.2643, 0.8467, 0.5405], ["O", 0.4522, 0.4763, 0.7732], ["O", 0.125, 0.9124, 0.6544], ["O", 0.6223, 0.1117, 0.8595], ["O", 0.3997, 0.673, 0.9364], ["O", 0.9731, 0.9773, 0.2632], ["Hf", 0.151, 0.3926, 0.8683], ["O", 0.6915, 0.0998, 0.1797], ["Hf", 0.1502, 0.0684, 0.2581], ["O", 0.2297, 0.3681, 0.5185]]}, "run_times": ["r²SCAN and HSE06 on the channel's crystal in our DFT code (8 atoms): 28 s on 16 vCPUs (AMD EPYC).", "melt, quench and vibrations of the glass with PET-MAD, 6 runs (99 atoms): 1,576 to 2,757 s each on 4 vCPUs (AMD EPYC).", "r²SCAN relaxation of the glass in our DFT code, 6 runs (99 atoms): 158 to 299 s each on 16 vCPUs (AMD EPYC, Intel Xeon).", "levels of the glass in our DFT code, once with HSE06 and twice with dielectric-dependent PBE0, 6 runs (99 atoms): 419 to 753 s each on 16 vCPUs (AMD EPYC, Intel Xeon).", "melt and quench of the insulator on the channel with PET-MAD, 10 runs (241 atoms): 789 to 1,068 s each on 16 vCPUs (AMD EPYC, Intel Xeon).", "r²SCAN relaxation of the stack in our DFT code, 10 runs (241 atoms): 368 to 852 s each on 16 vCPUs (AMD EPYC, Intel Xeon)."]}